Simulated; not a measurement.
{"formula": "Rb3PaS8", "space_group": "I-42m", "property": "electric field gradients and quadrupole couplings", "method": {"name": "r²SCAN+rVV10", "program": "dft", "known_error": "In our tests on 74 crystals, 83 quadrupole couplings of various elements lay typically 10% from the measured ones, and within 25% four times in five, though small ones can be far off."}, "notes": ["The gradients are for atoms at rest. Vzz is the tensor's principal value of largest size. A coupling is the size of eQVzz/h, for the isotope's tabulated quadrupole moment Q (Stone, IAEA, INDC(NDS)-0833, 2021). A site's number counts its element's sites in the structure's order. The gradients are calculated with harder PAW data than usual, which can change the gradients at elements other than Pa by about a tenth.", "Spin–orbit coupling is left out, which can move the gradients at and beside Pa. In our tests it moved some heavy elements' by next to nothing, and Bi's in Bi₂Se₃ by over half.", "The remaining notes are on the crystal's structure and ground state.", "Few compounds of Pa have been made, so a missing competing phase is likelier than usual.", "The gap in r²SCAN+rVV10 is typically 20 to 30% too narrow, by our tests.", "With spin–orbit coupling a gap in r²SCAN+rVV10 is usually too narrow, so it needn't be nearer the real one than the gap without."], "values": {"sites": {"Rb1": {"Vzz_1e21_V_per_m2": 3.19, "asymmetry": 0.0, "isotope": "87Rb", "quadrupole_coupling_size_MHz": 10.3, "highest_NQR_line_MHz": 5.16}, "Rb2": {"Vzz_1e21_V_per_m2": 4.7, "asymmetry": 0.0, "isotope": "87Rb", "quadrupole_coupling_size_MHz": 15.2, "highest_NQR_line_MHz": 7.58}, "Pa": {"Vzz_1e21_V_per_m2": -27.3, "asymmetry": 0.0, "Vzz_axis": "along c"}, "S1": {"Vzz_1e21_V_per_m2": 24.1, "asymmetry": 0.2, "isotope": "33S", "quadrupole_coupling_size_MHz": 40.4, "highest_NQR_line_MHz": 20.3}, "S2": {"Vzz_1e21_V_per_m2": 26.0, "asymmetry": 0.18, "isotope": "33S", "quadrupole_coupling_size_MHz": 43.6, "highest_NQR_line_MHz": 21.9}}}, "structure": {"cell": {"a": 8.537, "c": 9.566}, "sites": [["Rb", "2a", 0, 0, 0], ["Rb", "4d", 0, 0.5, 0.25], ["Pa", "2b", 0, 0, 0.5], ["S", "8i", 0.1432, 0.1432, 0.2851], ["S", "8i", 0.2244, 0.2244, 0.4782]], "relaxed_in": "r²SCAN+rVV10", "starting_structure": "a guess, made by putting other elements into another crystal's structure, and relaxing or resizing it with learned potentials"}, "ground_state": {"method": "r²SCAN+rVV10", "program": "dft", "energy_above_hull_meV_per_atom": 0, "magnetic_order": "none"}, "run_times": {"this_property": ["r²SCAN+rVV10 single point with electric field gradients (12 atoms, 5×5×5 k-mesh, 800 eV cutoff): 64 s on 16 vCPUs (Intel Xeon)."]}}